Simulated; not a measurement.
{"formula": "EuPd2Bi2", "space_group": "P4/nmm", "property": "electric field gradients and quadrupole couplings", "method": {"name": "r²SCAN+rVV10", "program": "our DFT code", "known_error": "In our tests on 74 crystals, none a known magnet or with a U, 83 quadrupole couplings lay typically 10% from the measured ones, but small ones can be far off, and in four salts with nearly degenerate d orbitals Fe's Mössbauer splittings were mostly 1.6 to 3 times too large."}, "notes": ["The gradients are for atoms at rest. Vzz is the tensor's principal value of largest size. A coupling is the size of eQVzz/h, for the isotope's tabulated quadrupole moment Q (Stone, IAEA, INDC(NDS)-0833, 2021, and for Bi arXiv:2503.19488). A site's number counts its element's sites in the structure's order. The gradients are calculated with harder PAW data than usual, which can change the gradients at elements other than Bi by about a tenth.", "Spin–orbit coupling is left out, which can move the gradients at and beside Eu and Bi. In our tests it moved some heavy elements' by next to nothing, and Bi's in Bi₂Se₃ by over half.", "We haven't compared a gradient at Eu with measurement, so the known error doesn't cover it.", "The gradients are those of the magnetic state, whose order, uneven filling of the orbitals or slight distortion can give a site a gradient or an asymmetry that the structure's symmetry forbids. Where it makes a site's atoms differ, the largest is given. An NQR line leaves out the hyperfine field of that order, which would split it.", "The remaining notes are on the crystal's structure and ground state.", "A real form can lie above another if it is made at high pressure or temperature. DFT can also misrank two forms, as r²SCAN puts rutile above anatase, and hcp Co above bcc.", "r²SCAN can make the volume of a compound of divalent Eu 5% too small.", "r²SCAN puts europium's filled 4f states too high, which often closes a gap."], "caution": "Some of these results are doubtful; see the notes after them.", "structure": {"origin_choice": 2, "cell": {"a": 4.774, "c": 10.812}, "sites": [["Eu", "2c", 0.25, 0.25, 0.2351], ["Pd", "2a", 0.75, 0.25, 0], ["Pd", "2c", 0.25, 0.25, 0.6295], ["Bi", "2b", 0.75, 0.25, 0.5], ["Bi", "2c", 0.25, 0.25, 0.8745]], "relaxed_in": "r²SCAN+rVV10", "starting_structure": "a calculated one from the Materials Project"}, "values": {"sites": {"Eu": {"Vzz_1e21_V_per_m2": 1.53, "asymmetry": 0.1, "isotope": "151Eu", "quadrupole_coupling_size_MHz": 33.4, "highest_NQR_line_MHz": 10.0}, "Pd1": {"Vzz_1e21_V_per_m2": 0.51, "asymmetry": 0.12, "isotope": "105Pd", "quadrupole_coupling_size_MHz": 8.21, "highest_NQR_line_MHz": 2.46}, "Pd2": {"Vzz_1e21_V_per_m2": -0.74, "asymmetry": 0.03, "isotope": "105Pd", "quadrupole_coupling_size_MHz": 11.8, "highest_NQR_line_MHz": 3.55}, "Bi1": {"Vzz_1e21_V_per_m2": -32.9, "asymmetry": 0.01, "Vzz_axis": "along c", "isotope": "209Bi", "quadrupole_coupling_size_MHz": 335, "highest_NQR_line_MHz": 55.9}, "Bi2": {"Vzz_1e21_V_per_m2": 6.04, "asymmetry": 0.05, "Vzz_axis": "along c (towards a neighbouring Pd)", "isotope": "209Bi", "quadrupole_coupling_size_MHz": 61.7, "highest_NQR_line_MHz": 10.3}}}, "ground_state": {"method": "r²SCAN+rVV10", "program": "our DFT code", "energy_above_hull_meV_per_atom": 31, "magnetic_order": "antiferromagnetic"}, "notes_on_the_results": {"notes": ["At Bi2, a coarser mesh of k-points changes the gradient by 5%.", "By Löwdin's projections, Bi1's p orbital along the axis of Vzz holds 1.23 electrons, and the two across it 1.03 each on average; Bi2's p orbital along the axis of Vzz holds 1.12 electrons, and the two across it 1.18 each on average. These counts move charge from anions to cations, so they compare only between sites with like neighbours, and to about 0.03 electron. In our tests such counts followed large changes of a gradient, but not always those of about 10%.", "The gradient at Pd1 and Pd2 is what is left of large parts that cancel. In our repeats of gradients over 0.3 × 10²¹ V/m² that passed our other checks, our DFT code's and VASP's sizes differed by over a quarter at 3 of 36 sites of Pd and 12 of 55 of Pt.", "At Eu, Pd1 and Pd2, a coarser mesh of k-points may change the gradient by up to a quarter, or by 0.04 × 10²¹ V/m² where it is small.", "The remaining notes are on the crystal's structure and ground state.", "Another structure of this formula, one built by analogy with a form of SrPd₂Bi₂, in space group P2_1/m, lies 6 meV per atom below the crystal.", "Spin–orbit coupling takes the ground state's density of states at the Fermi level from 0.53 to 0.77 per eV per atom. So large a change may come from a sharp peak, and is then unreliable.", "r²SCAN+rVV10 can choose the wrong magnetic order in a metal."]}, "run_times": {"this_property": ["Our DFT code, r²SCAN+rVV10 single point with electric field gradients (20 atoms, 384 k-points, spin-polarised, 800 eV cutoff): 3.5 min on 32 vCPUs (AMD EPYC).", "Our DFT code, r²SCAN+rVV10 single point with electric field gradients (20 atoms, 192 k-points, spin-polarised, 800 eV cutoff): 4.6 min on 16 vCPUs (AMD EPYC).", "Our DFT code, r²SCAN+rVV10 single point (20 atoms, 192 k-points, spin-polarised): 84 s on 16 vCPUs (AMD EPYC).", "Together these used 3.4 vCPU-hours."]}}